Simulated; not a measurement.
{"material": "amorphous SiO₂/largely crystalline HfO₂ with an oxide layer of 50% Ce and 50% Te", "family": "dipole layers between amorphous silica and largely crystalline hafnia", "design": {"dopant": "Ce", "codopant": "Te", "share": 50}, "added_cations_1e14_per_cm2": {"Ce": 3.63, "Te": 3.63}, "method": "Learned potentials made this structure. NEP89 quenched the two films, and PET-MAD relaxed them, and then, with every mass set to 25 u, melted the middle of the stack at 5000 K, held it at 3200 K for 4.5 ps, cooled it to 1400 K in 9 ps and then to 100 K, and relaxed it. r²SCAN at 500 eV (PAW, Γ point, dipole correction) then relaxed it for up to 12 steps, towards 0.12 eV/Å. Atoms tagged 0 stayed where the potentials put them, and those tagged 2 moved as one body. The undoped stacks' and crystalline oxides' values were calculated beforehand in the DFT code, with the same PAW files. A threshold shift is the vacuum step of a blank, which is the same stack with a layer of HfO₂, less this stack's.", "check_against_measurements": "This method missed its check: for six elements, differences between mean shifts were 0.32 V off, where 0.25 was allowed and predicting no change gives 0.44. That supports a large change's direction, and not its size. The other quantities are unchecked. No measured shift was compared for Ce. No measured shift was compared for Te.", "limits": "There is no silicon channel, gate metal or fixed charge, and the layer was put at the interface by hand. The potentials have no explicit long-range electrostatics. PET-MAD's energies favour large dipoles more than r²SCAN's do, so it probably exaggerates differences between layers. The slab's free faces can set its gap. The melt's height is fixed by an assumed volume for each oxide, which the added thickness mostly repeats.", "note": "This is one small glass. Its step scatters from glass to glass by 0.6 to 1.2 V, depending on the layer, so only the mean of many is a prediction. A state's shares are as the DFT code divides it among the atoms, and another division would give other shares.", "zero_of_the_shifts": "The blank only adds HfO₂ to HfO₂, which should shift nothing, yet its vacuum step lies 0.26 ± 0.05 V from that of the stack with no layer, for an unknown cause. So the zero of these shifts is unsure by about that much, and those from the blank were mostly more negative than the measured ones.", "threshold_shift_of_all_cells_V": {"mean": -0.607, "standard_error": 0.07, "cells": 121, "mean_from_the_stack_with_no_layer": -0.352}, "r2SCAN": {"vacuum_step_hafnia_less_silica_eV": -0.976, "slab_gap_eV": 1.345, "highest_filled_state_shares": {"O": 0.9, "Si": 0.0, "Hf": 0.03, "Te": 0.04, "Ce": 0.03}, "lowest_empty_state_shares": {"O": 0.04, "Si": 0.0, "Hf": 0.0, "Te": 0.0, "Ce": 0.96}, "threshold_shift_V": -0.389, "largest_force_left_eV_per_angstrom": 0.108, "dopants": {"Ce": {"effective_coordination_number": 5.26, "oxygen_bond_angstrom": 2.224, "share_of_its_oxygens_on_Si": 0.5, "share_of_its_oxygens_on_Hf": 0.35}, "Te": {"effective_coordination_number": 3.0, "oxygen_bond_angstrom": 1.875, "share_of_its_oxygens_on_Si": 0.33, "share_of_its_oxygens_on_Hf": 0.25}}, "Si_O_Si_bridges": 37, "oxygens_on_one_Si": 22, "O_O_bonds": 0}, "structure_from_the_learned_potentials": {"cell_angstrom": [10.5, 10.5, 30.0], "elements": "O O O O O Si Si O Si Si Si Si O O O O O O Si O O O Si O Si Si O Si Si O O O O O O Si O O O O Si O O O O Si Si Si O O O Si Si Si O O O O O O O Si O O O Si O O Si Si O O Hf O O O Hf Hf O O O O Hf O O Hf O O Hf O Hf O O O Hf O O O O O Hf Hf O O O O O O O Hf O O O O O O O Hf Hf Hf Hf O O O O O Hf O O Hf Hf O O Hf Hf O O Hf Hf O Hf Hf O O Te Ce O O O O O O O O O O Ce O O Te O O Ce Ce Te Te O O", "tags": "000111011101001011000011101100111010001100010100101011000010011110001111122112112121112111222211122221122222211211121122211122222212112112111221111111111111111111111111", "positions_angstrom": [[0.65, 7.372, 8.79], [7.923, 1.244, 9.019], [8.606, 9.774, 6.006], [9.676, 9.59, 19.872], [3.023, 0.701, 11.082], [9.293, 6.865, 11.649], [7.054, 9.508, 6.448], [4.968, 6.74, 10.606], [8.061, 2.816, 9.353], [4.833, 5.412, 14.74], [3.577, 5.791, 7.381], [4.161, 8.014, 13.54], [9.646, 9.429, 8.313], [1.666, 3.479, 5.454], [7.757, 4.099, 12.247], [0.365, 2.667, 7.552], [3.232, 5.322, 15.092], [1.5, 8.827, 15.472], [6.63, 6.561, 7.184], [2.725, 1.775, 7.075], [2.504, 6.864, 6.782], [7.392, 6.573, 8.628], [0.992, 2.832, 18.348], [2.056, 3.638, 17.407], [5.194, 2.678, 13.752], [6.426, 0.661, 8.756], [5.426, 0.766, 10.064], [10.376, 4.081, 10.837], [10.016, 9.482, 6.745], [9.395, 3.806, 5.681], [3.734, 3.013, 9.954], [9.598, 5.544, 10.671], [9.335, 8.124, 10.632], [0.58, 0.2, 6.562], [9.357, 2.949, 10.299], [1.262, 1.297, 7.565], [8.175, 3.65, 7.994], [7.003, 2.709, 5.755], [6.703, 3.426, 9.992], [4.813, 2.101, 12.279], [0.353, 3.848, 6.405], [1.536, 0.612, 8.994], [5.041, 6.431, 7.472], [3.422, 9.045, 9.7], [3.737, 4.37, 6.635], [3.039, 8.727, 16.119], [5.783, 1.675, 6.064], [3.136, 2.977, 6.07], [2.96, 4.998, 11.464], [4.432, 2.27, 5.337], [2.743, 7.445, 13.077], [7.929, 3.869, 6.408], [2.744, 4.346, 10.011], [2.266, 10.18, 10.09], [6.676, 9.743, 8.021], [6.801, 7.912, 6.279], [5.627, 1.62, 7.698], [6.175, 0.134, 5.622], [5.113, 4.3, 13.581], [0.434, 5.36, 7.022], [0.163, 8.031, 6.329], [10.39, 8.6, 9.528], [0.98, 9.318, 10.527], [1.522, 1.355, 18.777], [4.823, 8.959, 12.356], [0.928, 6.899, 7.235], [2.892, 5.455, 8.812], [7.207, 5.324, 6.297], [4.272, 1.732, 10.822], [8.624, 2.913, 18.056], [1.182, 3.919, 9.899], [8.29, 4.663, 14.866], [1.619, 5.172, 20.56], [1.4, 0.169, 22.65], [10.144, 8.274, 24.66], [6.73, 6.718, 21.014], [6.265, 4.391, 17.74], [3.147, 1.586, 23.134], [7.482, 2.988, 16.936], [10.221, 6.159, 20.924], [6.649, 0.216, 24.605], [10.252, 6.848, 12.952], [10.145, 6.834, 23.137], [3.405, 1.45, 21.096], [4.774, 3.219, 18.19], [8.376, 5.626, 20.392], [4.896, 7.949, 22.847], [0.144, 6.72, 17.077], [1.034, 0.03, 20.222], [3.323, 9.664, 17.387], [4.897, 9.422, 24.235], [8.408, 5.42, 22.651], [3.146, 0.217, 24.606], [8.393, 7.946, 22.849], [2.838, 7.987, 18.984], [4.011, 8.986, 14.845], [5.704, 5.167, 16.046], [6.643, 8.275, 24.663], [4.896, 2.7, 22.843], [6.648, 5.465, 24.606], [4.897, 4.172, 24.234], [1.87, 5.557, 16.756], [8.45, 7.151, 19.034], [10.149, 5.466, 24.61], [3.147, 5.467, 24.608], [3.147, 8.276, 24.661], [8.408, 0.169, 22.651], [1.399, 5.419, 22.651], [10.149, 0.214, 24.608], [9.755, 8.474, 18.01], [3.511, 4.22, 20.508], [8.397, 2.698, 22.848], [8.658, 8.062, 16.141], [8.316, 1.762, 19.1], [6.204, 4.19, 20.291], [1.396, 7.947, 22.85], [6.404, 1.463, 21.066], [6.613, 8.062, 18.928], [3.145, 6.837, 23.136], [6.644, 6.836, 23.137], [1.397, 9.422, 24.236], [5.961, 8.276, 16.959], [3.077, 6.729, 20.99], [10.135, 1.266, 21.085], [4.901, 0.173, 22.65], [10.149, 3.025, 24.658], [8.397, 9.421, 24.236], [6.645, 3.026, 24.659], [1.4, 2.697, 22.846], [1.399, 4.171, 24.235], [8.268, 0.411, 20.488], [3.149, 3.025, 24.66], [10.075, 10.245, 16.873], [4.842, 2.619, 20.21], [6.646, 1.588, 23.135], [8.342, 4.415, 18.758], [5.719, 6.149, 18.649], [8.4, 4.171, 24.235], [4.916, 5.775, 20.51], [1.89, 1.124, 15.805], [4.726, 10.157, 20.632], [10.148, 1.584, 23.134], [4.898, 5.422, 22.649], [2.775, 9.476, 20.487], [5.131, 8.571, 10.503], [1.811, 5.495, 13.157], [7.833, 9.612, 18.023], [1.102, 8.856, 18.74], [7.718, 6.804, 12.013], [0.706, 5.207, 15.089], [2.061, 6.077, 18.808], [5.77, 0.537, 16.574], [6.739, 9.487, 20.41], [4.281, 2.209, 14.97], [0.674, 3.693, 19.683], [4.736, 8.234, 19.674], [6.878, 5.462, 10.564], [5.17, 6.829, 14.0], [3.063, 7.283, 16.874], [0.538, 10.494, 15.315], [10.119, 2.806, 17.459], [4.756, 0.852, 19.067], [3.903, 1.419, 16.984], [9.437, 6.451, 15.172], [7.016, 9.665, 16.254], [8.388, 3.19, 13.7], [0.318, 3.973, 12.383], [6.753, 2.24, 14.064]]}, "structure_after_r2SCAN": {"cell_angstrom": [10.5, 10.5, 30.0], "elements": "O O O O O Si Si O Si Si Si Si O O O O O O Si O O O Si O Si Si O Si Si O O O O O O Si O O O O Si O O O O Si Si Si O O O Si Si Si O O O O O O O Si O O O Si O O Si Si O O Hf O O O Hf Hf O O O O Hf O O Hf O O Hf O Hf O O O Hf O O O O O Hf Hf O O O O O O O Hf O O O O O O O Hf Hf Hf Hf O O O O O Hf O O Hf Hf O O Hf Hf O O Hf Hf O Hf Hf O O Te Ce O O O O O O O O O O Ce O O Te O O Ce Ce Te Te O O", "tags": "000111011101001011000011101100111010001100010100101011000010011110001111122112112121112111222211122221122222211211121122211122222212112112111221111111111111111111111111", "positions_angstrom": [[0.65, 7.372, 8.79], [7.923, 1.244, 9.019], [8.606, 9.774, 6.006], [9.412, 10.023, 19.76], [3.012, 0.737, 11.089], [9.17, 6.942, 11.575], [7.054, 9.508, 6.448], [4.867, 6.801, 10.582], [8.022, 2.826, 9.351], [4.659, 5.681, 14.692], [3.577, 5.791, 7.381], [3.951, 8.242, 13.467], [9.646, 9.429, 8.313], [1.666, 3.479, 5.454], [7.647, 4.182, 12.225], [0.365, 2.667, 7.552], [3.055, 5.59, 15.043], [1.243, 9.273, 15.325], [6.63, 6.561, 7.184], [2.725, 1.775, 7.075], [2.504, 6.864, 6.782], [7.392, 6.573, 8.628], [0.784, 3.241, 18.275], [1.883, 4.015, 17.351], [5.04, 2.937, 13.697], [6.426, 0.661, 8.756], [5.413, 0.819, 10.063], [10.278, 4.148, 10.845], [10.016, 9.482, 6.745], [9.395, 3.806, 5.681], [3.643, 3.044, 9.924], [9.487, 5.599, 10.646], [9.299, 8.202, 10.584], [0.58, 0.2, 6.562], [9.284, 2.987, 10.331], [1.262, 1.297, 7.565], [8.175, 3.65, 7.994], [7.003, 2.709, 5.755], [6.64, 3.429, 9.942], [4.774, 2.29, 12.225], [0.353, 3.848, 6.405], [1.536, 0.612, 8.994], [5.041, 6.431, 7.472], [3.456, 9.119, 9.63], [3.737, 4.37, 6.635], [2.772, 9.116, 15.972], [5.783, 1.675, 6.064], [3.136, 2.977, 6.07], [2.872, 5.028, 11.486], [4.432, 2.27, 5.337], [2.555, 7.617, 13.008], [7.929, 3.869, 6.408], [2.666, 4.383, 10.028], [2.283, 10.2, 10.086], [6.676, 9.743, 8.021], [6.801, 7.912, 6.279], [5.627, 1.62, 7.698], [6.175, 0.134, 5.622], [4.981, 4.565, 13.539], [0.434, 5.36, 7.022], [0.163, 8.031, 6.329], [10.409, 8.619, 9.519], [1.013, 9.311, 10.525], [1.289, 1.757, 18.69], [4.673, 9.1, 12.256], [0.928, 6.899, 7.235], [2.892, 5.455, 8.812], [7.207, 5.324, 6.297], [4.241, 1.793, 10.799], [8.433, 3.346, 17.97], [1.09, 4.011, 9.906], [8.005, 5.135, 14.734], [1.384, 5.601, 20.473], [1.147, 0.614, 22.55], [9.891, 8.719, 24.56], [6.48, 7.152, 20.906], [6.049, 4.781, 17.743], [2.894, 2.03, 23.033], [7.318, 3.474, 16.829], [9.99, 6.624, 20.825], [6.396, 0.661, 24.504], [10.113, 6.97, 12.881], [9.892, 7.279, 23.036], [3.14, 1.87, 21.0], [4.546, 3.594, 18.085], [8.162, 6.094, 20.299], [4.643, 8.394, 22.746], [-0.066, 7.144, 16.975], [0.777, 0.451, 20.15], [3.058, 10.076, 17.223], [4.644, 9.867, 24.135], [8.155, 5.865, 22.55], [2.894, 0.661, 24.506], [8.14, 8.391, 22.748], [2.573, 8.421, 18.877], [3.767, 9.3, 14.701], [5.505, 5.484, 16.013], [6.39, 8.72, 24.563], [4.643, 3.145, 22.743], [6.395, 5.91, 24.505], [4.644, 4.616, 24.133], [1.675, 5.929, 16.686], [8.203, 7.58, 18.9], [9.896, 5.91, 24.51], [2.894, 5.912, 24.508], [2.894, 8.721, 24.56], [8.155, 0.614, 22.55], [1.146, 5.864, 22.551], [9.896, 0.659, 24.508], [9.508, 8.93, 17.892], [3.258, 4.648, 20.423], [8.144, 3.142, 22.748], [8.467, 8.505, 15.977], [8.096, 2.157, 18.957], [5.926, 4.611, 20.131], [1.143, 8.392, 22.749], [6.156, 1.906, 20.953], [6.355, 8.488, 18.814], [2.892, 7.281, 23.035], [6.391, 7.281, 23.036], [1.144, 9.866, 24.135], [5.704, 8.681, 16.84], [2.828, 7.165, 20.88], [9.882, 1.699, 20.977], [4.648, 0.618, 22.55], [9.896, 3.469, 24.557], [8.144, 9.865, 24.135], [6.392, 3.471, 24.559], [1.146, 3.142, 22.746], [1.146, 4.615, 24.135], [8.009, 0.852, 20.39], [2.896, 3.47, 24.56], [9.833, 10.694, 16.749], [4.568, 3.033, 20.11], [6.393, 2.032, 23.034], [8.153, 4.814, 18.735], [5.463, 6.575, 18.548], [8.147, 4.616, 24.134], [4.663, 6.209, 20.413], [1.601, 1.58, 15.703], [4.465, 10.566, 20.546], [9.895, 2.029, 23.033], [4.645, 5.866, 22.549], [2.514, 9.884, 20.388], [5.117, 8.61, 10.478], [1.654, 5.64, 13.126], [7.579, 10.012, 17.875], [0.85, 9.301, 18.615], [7.584, 6.923, 11.898], [0.515, 5.53, 15.052], [1.825, 6.496, 18.707], [5.548, 0.951, 16.527], [6.486, 9.925, 20.282], [4.021, 2.501, 14.837], [0.458, 4.113, 19.599], [4.477, 8.67, 19.546], [6.747, 5.467, 10.562], [4.986, 7.103, 13.968], [2.79, 7.682, 16.734], [0.283, 10.944, 15.191], [9.925, 3.25, 17.364], [4.453, 1.248, 18.983], [3.634, 1.815, 16.898], [9.279, 6.858, 15.114], [6.736, 10.071, 16.131], [8.195, 3.513, 13.839], [0.197, 4.076, 12.398], [6.582, 2.523, 14.116]]}, "run_times": ["melt and quench of 2 cells with the learned potential PET-MAD, 64 runs (168 atoms): 3,313 to 7,117 s each on 4 vCPUs (AMD EPYC).", "r²SCAN relaxation, 127 runs (168 atoms): 425 to 18,325 s each on 16 vCPUs (AMD EPYC, Intel Xeon).", "HSE06 single point, 4 runs (168 atoms): 764 to 3,109 s each on 16 vCPUs (AMD EPYC, Intel Xeon)."]}